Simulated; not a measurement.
{"formula": "Ca3ZnGa3Ge2", "space_group": "P-62m", "property": "plasma frequency and Fermi velocity", "method": {"name": "r²SCAN", "program": "The DFT code and BoltzTraP2 26.3.1", "known_error": "In our tests on 28 metals, its plasma frequencies missed the measured ones by 13% in the median and were mostly too high, most of all in the magnets Fe and FeSn, at 1.7 and 2.6 times the measured."}, "notes": ["BoltzTraP2 interpolated the bands from 112 irreducible k-points. The sums over the Fermi surface are at 300 K, without spin–orbit coupling. The plasma frequency is Drude's, unscreened. All electrons are taken to have one mean free path λ, which isn't calculated. Correlations that make electrons heavier are left out."], "structure": {"cell": {"a": 7.064, "c": 4.324}, "sites": [["Ca", "3f", 0.4167, 0, 0], ["Zn", "1a", 0, 0, 0], ["Ga", "3g", 0.7562, 0, 0.5], ["Ge", "2d", "1/3", "2/3", 0.5]], "relaxed_in": "r²SCAN", "starting_structure": "a calculated one from the Alexandria database"}, "values": {"plasma_frequency_eV": 3.47, "rms_fermi_velocity_1e5_m_per_s": 5.77, "resistivity_times_mean_free_path_1e-16_ohm_m2": 25.4, "lowest_plasma_frequency_eV": 3.33, "highest_plasma_frequency_eV": 3.74, "resistivity_times_mean_free_path_along_best_axis_1e-16_ohm_m2": 22.3, "resistivity_times_mean_free_path_along_worst_axis_1e-16_ohm_m2": 27.3}, "ground_state": {"method": "r²SCAN", "program": "dft", "energy_above_hull_meV_per_atom": 76, "magnetic_order": "none"}, "notes_on_the_results": {"notes": ["The plasma frequency is 3.33 eV in the ab plane and 3.74 along c, with a root mean square of 3.47. On their own k-mesh, these sums have 0.29 states per eV and atom at the Fermi level.", "The resistivity times λ is 27.3 × 10⁻¹⁶ Ω m² in the ab plane and 22.3 along c, with a harmonic mean of 25.4."]}, "run_times": {"this_property": ["r²SCAN single point with band energies (9 atoms, 324 k-points, bands at 48 k-points): 23 s on 4 vCPUs (AMD EPYC).", "r²SCAN single point with band energies, 2 runs (9 atoms, 324 k-points): 14 s (bands at 112 k-points) and 24 s (bands at 320 k-points) on 16 vCPUs (AMD EPYC).", "BoltzTraP2, band interpolation and Boltzmann transport, 2 runs (9 atoms): 10 s (6 bands, 112 irreducible k-points) and 11 s (5 bands, 48 irreducible k-points) on 4 vCPUs (AMD EPYC).", "Together these used 13 vCPU-minutes."]}}